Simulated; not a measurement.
{"material": "amorphous Si₈₉N₁₁ at 2.247 g/cm³", "nominal_atomic_percent": {"N": 11.0, "Si": 89.0}, "how_its_cells_were_made": "Learned potentials (NEPs) cooled 6 melts of about 100 atoms (starting temperature 2500 to 3100 K) at 4.4 to 21 K/ps, at the stated density. Of several coolings of each, the amorphous one of lowest energy was annealed by the learned potential PET-MAD. The amorphous ones were 4 from NEP89 and 2 from the NEP fitted to PBEsol. VASP, in r²SCAN+rVV10 without spin, then relaxed each glass's atoms at 0 K. Springs hindered gas molecules from forming while it was hot. The density is an input. So fast a quench leaves far more dangling bonds than a real film has, and the composition may really crystallise or unmix.", "cell": "Number 4 of 6. One cell's values scatter about the glass's.", "atoms_in_the_cell": {"N": 10, "Si": 87}, "structure": {"method": "A learned potential's quench, last relaxed in r²SCAN+rVV10 by our DFT code.", "cubic_cell_side_angstrom": 12.406, "positions_angstrom": {"N": [[11.2, 7.11, 12.1], [0.49, 6.57, 7.14], [2.16, 8.74, 8.06], [8.12, 12.22, 2.56], [12.15, 8.88, 6.75], [12.06, 8.09, 9.53], [0.97, 5.88, 10.77], [6.9, 1.7, 0.88], [10.76, 0.42, 8.9], [9.92, 1.29, 1.07]], "Si": [[2.26, 6.6, 11.79], [0.07, 1.46, 6.38], [2.55, 4.24, 6.15], [11.45, 3.07, 10.42], [1.34, 11.98, 10.26], [10.19, 5.09, 9.95], [3.7, 0.88, 0.81], [3.99, 3.19, 7.74], [8.56, 8.6, 9.44], [2.0, 8.24, 1.4], [1.43, 3.85, 1.46], [8.11, 2.69, 8.69], [3.07, 6.34, 5.13], [3.93, 10.12, 5.51], [7.39, 1.26, 6.93], [10.93, 2.45, 1.9], [5.07, 7.15, 8.08], [8.44, 5.98, 6.58], [6.45, 11.83, 3.07], [0.06, 9.7, 1.31], [0.07, 5.42, 2.68], [6.62, 0.37, 12.11], [2.29, 11.43, 4.09], [0.56, 8.03, 8.05], [3.35, 8.14, 6.8], [4.42, 9.07, 1.17], [7.53, 7.91, 11.38], [6.59, 4.89, 5.63], [0.35, 11.75, 0.14], [4.21, 6.82, 10.34], [12.37, 1.1, 8.88], [4.15, 11.27, 7.6], [10.78, 9.31, 9.85], [1.79, 2.36, 5.03], [11.86, 3.78, 0.21], [8.58, 5.4, 1.44], [5.64, 4.87, 7.81], [5.17, 11.41, 1.11], [8.1, 7.56, 2.43], [11.06, 10.23, 3.34], [7.39, 7.85, 7.55], [7.66, 10.75, 9.37], [9.43, 8.58, 4.18], [5.22, 0.43, 10.15], [9.68, 1.41, 9.85], [5.34, 10.5, 9.7], [8.65, 9.05, 0.75], [0.02, 11.72, 4.88], [0.78, 2.07, 2.87], [5.13, 1.04, 7.77], [12.38, 10.59, 6.88], [3.44, 4.89, 0.62], [4.55, 4.51, 10.95], [6.7, 4.22, 9.93], [12.24, 7.46, 5.74], [10.91, 5.83, 0.88], [10.8, 8.81, 12.29], [1.98, 10.54, 8.28], [3.52, 0.85, 4.92], [6.03, 9.91, 4.41], [5.83, 8.06, 2.94], [5.14, 5.97, 3.98], [10.58, 11.23, 8.23], [8.9, 3.49, 3.06], [10.15, 6.6, 5.12], [7.22, 2.7, 4.93], [5.52, 1.45, 3.84], [11.85, 6.67, 10.54], [10.37, 12.17, 0.28], [8.4, 11.42, 7.22], [1.32, 7.14, 3.69], [8.62, 12.14, 11.08], [0.68, 4.87, 7.41], [7.85, 9.51, 5.85], [2.96, 3.17, 9.87], [9.29, 11.02, 1.96], [10.83, 4.53, 4.23], [5.4, 2.39, 1.66], [5.27, 8.61, 11.36], [5.4, 4.83, 1.87], [8.18, 5.54, 11.36], [1.78, 0.15, 1.94], [11.31, 3.58, 6.41], [9.51, 4.34, 7.82], [0.97, 4.4, 9.76], [8.36, 1.4, 1.82], [3.1, 1.04, 10.91]]}}, "density": {"method": "It's an input.", "g_per_cm3": 2.25}, "pressure": {"method": "The static pressure at that density, in r²SCAN+rVV10 by our DFT code.", "known_error": "It was within 1.5 GPa of VASP's in 19 films. It depends on the quench, and isn't a prediction of a deposited film's stress.", "gpa": -3.9}, "thermal_conductivity": {"method": "Calculated by the harmonic theory of Allen and Feldman, in r²SCAN+rVV10 without spin, by our plane-wave PAW DFT code. That relaxed the cell's atoms again at its volume, to 0.003 eV/Å, and found its force constants by perturbation theory, at 500 eV and the k-point (¼, ¼, ¼). They were interpolated to 4×4×4 wavevectors. The long-ranged forces of the Born charges are left out in this cell, where the filled and empty levels at that k-point, which may be a defect's, lie within 0.5 eV, and the levels there are smeared by 0.05 eV. A mode's diffusivity sums its couplings to the others by the heat flux, and we gave that sum's delta function a Gaussian's standard deviation of 1.1 meV, which is four spacings of the lower half of the modes. The modes have Bose–Einstein statistics, and the structure is frozen at every temperature. Anharmonicity, the long free paths of sound waves, any electrons' heat and a film's interfaces are left out.", "known_error": "It failed its check, and can read far too low. For 17 films of silicon nitride, silicon and carbon at room temperature, it gave a median 0.7 of the measured value, and 0.4 to 1.0 for eight in ten. It told them apart no better than one constant does. Hydrogenated silicon came out at a third of the measured value, and a bulk diamond-like carbon at under a tenth. Three carbon films read 0.8 to 1.5 at room temperature, and 0.4 to 0.9 at 100 K.", "cautions": ["Some of these results are doubtful; see the notes after them."], "at_300_k_w_per_m_k": 0.713, "along_x_y_and_z_at_300_k_w_per_m_k": [0.754, 0.678, 0.706], "by_temperature_w_per_m_k": {"100 K": 0.439, "150 K": 0.572, "200 K": 0.645, "250 K": 0.687, "300 K": 0.713, "400 K": 0.741, "500 K": 0.755, "600 K": 0.763}, "notes_on_the_results": {"cautions": ["In this cell, halving or doubling the Gaussian changes the value at 300 K by 10%.", "In this cell, halving or doubling the Gaussian changes the value at 100 K by 16%."]}}, "run_times": ["r²SCAN+rVV10 relaxation, perturbation theory and Allen–Feldman sums in our DFT code (97 atoms): 602 s on 16 vCPUs (AMD EPYC)."]}